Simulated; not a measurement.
{"formula": "Ba2Pt", "space_group": "R-3m", "property": "Bader charges", "method": {"name": "r²SCAN+rVV10, with Bader's analysis of the density", "program": "our DFT code", "known_error": "In our tests on over 100 crystals, our DFT code's and VASP's mean charges of an element differed by 0.01 e in the median, and by about 0.3 e at most, in perchlorates, where our DFT code's match a calculation with all the electrons."}, "notes": ["A Bader charge is not an oxidation state: in a salt it's usually smaller, and in an alloy it also counts how the atoms share the space.", "Our own script averages the atoms' charges, and gives any maximum of the density on a bond between two like atoms of a non-metal or metalloid to those atoms.", "Electrons between the atoms, as in an electride, count as an atom's unless the density has a maximum there.", "The values leave out spin–orbit coupling."], "caution": "The crystal's structure or ground state is in some doubt; see the notes after the results.", "structure": {"cell": {"a": 4.553, "c": 22.26}, "sites": [["Ba", "6c", 0, 0, 0.2582], ["Pt", "3a", 0, 0, 0]], "relaxed_in": "r²SCAN+rVV10", "starting_structure": "a calculated one from the Materials Cloud three-dimensional crystals database, as copied in the data set Massive Atomic Diversity"}, "values": {"mean_charges_e": {"Ba": 0.88, "Pt": -1.75}, "mean_basin_volumes_Å3": {"Ba": 44.8, "Pt": 43.6}}, "ground_state": {"method": "r²SCAN+rVV10", "program": "our DFT code", "energy_above_hull_meV_per_atom": 0, "magnetic_order": "none"}, "notes_on_the_results": {"notes": ["The remaining notes are on the crystal's structure and ground state.", "Only estimates put some other structures of this formula higher, so one may still be lower. They rest partly on a stored DFT result in our DFT code's r²SCAN, shifted by a fit to the scale of our DFT code's r²SCAN+rVV10, and partly on a structure that a learned potential relaxed, and DFT didn't."]}, "run_times": {"this_property": ["Our DFT code, r²SCAN+rVV10 single point with Bader charges (3 atoms, 1,728 k-points): 25 s on 4 vCPUs (Intel Xeon)."]}}